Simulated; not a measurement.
{"formula": "CuCdGaS3", "space_group": "Cm", "property": "orbital make-up of the electronic states", "method": {"name": "r²SCAN, with Löwdin's projections of the states", "program": "our DFT code", "known_error": "In our tests on 61 crystals, our DFT code and VASP agreed within 0.05 eV on a centre and 1 point on a share nine times in ten, but another choice of orbitals often changes a share by 10 to 60% of itself, and typically moves a centre by 0.1 eV, or by 0.3 for an early metal's d and 0.7 for a metal's p."}, "notes": ["Our DFT code projects the states on free atoms' orbitals, made orthogonal by Löwdin's method, and our own script averages over energy, so counts and shares are approximate.", "A shell's centre is the mean energy of the middle 80% of its filled states, over all its element's atoms, and its marks are the means around their 10% and 90% points. Its count includes its share of the bonds, so a formally empty shell has one too.", "In our tests against measurement (in arXiv:1505.05245 and arXiv:2007.11150), r²SCAN put the d states of Zn and Cd 1.6 to 3.2 eV too high.", "Energies are from the valence-band top, and states are counted down to −12 eV, or −17 for Cd 4d, Ga 4s, Ga 4p and S 3p. A shell may have gaps between its marks, so its centre is a mean and needn't be a level. Weight in a distant band can pull a mark far out, and the centre too.", "The shares of the highest filled and the lowest empty state are means over any states that are degenerate with them. Those within 0.3 eV can differ, since a flatter band nearby can outweigh that state.", "The remaining notes are on the crystal's structure and ground state.", "r²SCAN puts Cu's and Ag's filled d levels too high, so such a compound's gap is typically 0.6 to 1.1 eV too narrow, and can close."], "caution": "Some of these results are doubtful; see the notes after them.", "structure": {"cell": {"a": 12.858, "b": 3.847, "c": 5.548, "beta": 115.39}, "sites": [["Cu", "2a", 0, 0, 0], ["Cd", "2a", 0.3311, 0, 0.3161], ["Ga", "2a", 0.6576, 0, 0.6316], ["S", "2a", 0.1493, 0, 0.8694], ["S", "2a", 0.5071, 0, 0.2275], ["S", "2a", 0.8304, 0, 0.6117]], "relaxed_in": "r²SCAN", "starting_structure": "a calculated one, made by putting other elements into a structure from the Materials Project or the Crystallography Open Database and relaxing it with the learned potential PET-OMat"}, "values": {"filled_shells": {"Cu 3d": {"electrons_per_atom": 9.8, "centre_eV": -1.72, "lower_mark_eV": -3.8, "upper_mark_eV": -0.7}, "Cd 4d": {"electrons_per_atom": 10.0, "centre_eV": -9.07, "lower_mark_eV": -9.3, "upper_mark_eV": -8.5}, "Ga 4s": {"electrons_per_atom": 1.0, "centre_eV": -8.84, "lower_mark_eV": -14.7, "upper_mark_eV": -5.0}, "Ga 4p": {"electrons_per_atom": 1.7, "centre_eV": null, "lower_mark_eV": null, "upper_mark_eV": -2.9}, "S 3p": {"electrons_per_atom": 4.9, "centre_eV": -4.04, "lower_mark_eV": -6.6, "upper_mark_eV": -1.5}}, "shares_within_0.3_eV_of_the_valence_band_top_percent": {"Cu 3d": 53, "S 3p": 43, "Ga 4p": 1, "the rest": 3}, "shares_within_0.3_eV_of_the_conduction_band_bottom_percent": {"Ga 4s": 21, "S 3p": 16, "Ga 4p": 4, "Cu 3d": 3, "the rest": 56}, "shares_of_the_highest_filled_state_percent": {"Cu 3d": 49, "S 3p": 48, "Cd 4d": 1, "the rest": 2}, "shares_of_the_lowest_empty_state_percent": {"Ga 4s": 23, "S 3p": 8, "Ga 4p": 4, "Cu 3d": 1, "the rest": 65}}, "ground_state": {"method": "r²SCAN", "program": "our DFT code", "energy_above_hull_meV_per_atom": 28, "magnetic_order": "none"}, "notes_on_the_results": {"notes": ["Part of Ga 4p lies far down, among the s bands, which pull its lower mark down to −14.1 eV, and can pull its centre too, which comes out at −7.51 eV, so neither is given as a value.", "The rest of the states lies in shells that aren't named, such as most elements' outer s, or in no orbital, as between the atoms. At the conduction-band bottom it is so large that the named shells are a poor description. Most metals' empty p shells aren't projected on, so their neighbours' counts and shares take in part of that weight."]}, "run_times": {"this_property": ["Our DFT code, r²SCAN single point with density of states (6 atoms, 384 k-points, 2,475-point k-mesh for the density of states): 44 s on 16 vCPUs (AMD EPYC)."]}}